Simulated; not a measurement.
{"formula": "ZrSe3", "space_group": "P2_1/m", "property": "doping limits", "method": {"name": "r²SCAN+rVV10 supercells of the charged native defects, at one k-point, corrected for their size, and set against HSE06's band edges", "program": "VASP 6.6.1, with our DFT code for the band edges and the permittivity, and pydefect 0.10.1 for the correction", "known_error": "Where two crystals' limits differed by 0.75 eV or more, the one with the lower value had reached the higher measured carrier density in 26 of 26 p-type pairs, mostly against three oxides, and 36 of 47 n-type ones, and in wide gaps the limits can be too hopeful by 0.7 eV or more."}, "notes": ["The limits are from vacancies of Zr and Se; the vacancy of a whole Se₂ group; interstitial Zr and Se; the antisites Zr on Se and Se on Zr. Net charges are in brackets, with any spin. The elements' usual charges are no guide here, so each is taken with its electrons paired at growing charges of both signs, up to one that is too great for it, and beyond 4 only as far as its ions' full charges lead. Unpaired electrons are tried where one of those states has a level for them. A listed state needn't be the defect's stable one anywhere in the gap, and at a high charge may include carriers that the host traps beside it. A defect that rebuilds its bonds in a way that wasn't calculated may cost less, which would make a limit too hopeful. No group was calculated as an interstitial. The supercell has 48 atoms, and its images lie 10.3 Å apart. There, at one mean-value k-point, away from Γ, VASP relaxed 141 defect structures with PBEsol, and then, with r²SCAN+rVV10, each defect's best at each charge that it held. A relaxation stops, often at its first step in the second functional, once it is predicted to gain under 4 meV more in the first or 8 meV in the second, and that gain is counted. One that runs out of steps may have up to 50 meV left. The size correction (after Kumagai and Oba) uses a static permittivity of 6.9 to 17.4 by axis.", "A limit is the Fermi level at which the first of these native defects costs nothing, and says nothing of whether a dopant dissolves or is shallow."], "caution": "The crystal's structure or ground state is in some doubt; see the notes after the results.", "structure": {"cell": {"a": 5.438, "b": 3.762, "c": 9.494, "beta": 97.56}, "sites": [["Zr", "2e", 0.2144, 0.25, 0.3435], ["Se", "2e", 0.0446, 0.25, 0.8267], ["Se", "2e", 0.6141, 0.25, 0.8326], ["Se", "2e", 0.737, 0.25, 0.4456]], "relaxed_in": "r²SCAN+rVV10", "starting_structure": "a measured one from the Crystallography Open Database"}, "values": {"host_band_gap_eV": 1.04, "p_type_limit_above_valence_band_eV": -0.82, "n_type_limit_below_conduction_band_eV": -0.94, "growth_for_these_limits": "the best for each doping"}, "ground_state": {"method": "r²SCAN+rVV10", "program": "our DFT code", "energy_above_hull_meV_per_atom": 0, "magnetic_order": "none"}, "notes_on_the_results": {"notes": ["Aligned by the mean electrostatic potential, HSE06's valence-band top lies 0.21 eV below r²SCAN+rVV10's, and its conduction-band bottom 0.22 eV above r²SCAN+rVV10's, whose gap is 0.61 eV with the supercell's settings. The chemical potentials are bounded by the crystal's competing phases, calculated in our DFT code with r²SCAN+rVV10 at 0 K. Any lower form of its own formula is ignored.", "p-type limit: −0.82 eV, counted from the valence-band top into the gap, and so inside the band. Only with the Fermi level there would Zr on Se (4+) cost nothing. This is in the growth that favours p-type doping most, with chemical potentials, counted from the elements at 0 K, of −4.97 eV for Zr and 0.00 eV for Se, in equilibrium with elemental Se.", "In that growth, with the Fermi level at the valence-band top, the formation energies, in the order in which the donors would pin it, are 3.27 eV for Zr on Se (4+), 3.67 eV for interstitial Zr (4+), 3.81 eV for interstitial Se (4+), 2.96 eV for interstitial Se (3+, spin 1/2), 3.06 eV for interstitial Zr (3+, spin 1/2), 3.06 eV for Zr on Se (3+, spin 1/2), 2.09 eV for Se on Zr (2+), 2.11 eV for the Se vacancy (2+), 2.22 eV for the Se₂ vacancy (2+), 2.62 eV for interstitial Se (2+), 8.68 eV for Zr on Se (6+), 3.00 eV for interstitial Zr (2+), 7.52 eV for Zr on Se (5+, spin 1/2), 3.29 eV for Zr on Se (2+), 1.73 eV for Se on Zr (+, spin 1/2), 3.74 eV for the Zr vacancy (2+), 2.08 eV for interstitial Se (+, spin 1/2), 2.65 eV for the Se vacancy (+, spin 1/2), 3.12 eV for the Zr vacancy (+, spin 1/2), 3.13 eV for the Se₂ vacancy (+, spin 1/2), 3.53 eV for interstitial Zr (+, spin 1/2) and 4.00 eV for Zr on Se (+, spin 1/2). Where a defect costs more at a greater charge, by these energies it never takes that charge with the Fermi level in the gap. Zr on Se (4+) has 6 Se at 2.54 to 2.79 Å, where Se had 1 Se at 2.35 Å and 2 Zr at 2.76 Å, and lies 2.1 Å off the site, and one Se atom has moved 1.7 Å towards the defect's site.", "n-type limit: −0.94 eV, counted from the conduction-band bottom into the gap, and so inside the band. Only with the Fermi level there would the Zr vacancy (4−) cost nothing. This is in the growth that favours n-type doping most, with chemical potentials, counted from the elements at 0 K, of −4.18 eV for Zr and −0.26 eV for Se, in equilibrium with solid ZrSe₂ from the Materials Project.", "In that growth, with the Fermi level at the conduction-band bottom, the formation energies, in the order in which the acceptors would pin it, are 3.75 eV for the Zr vacancy (4−), 3.05 eV for the Zr vacancy (3−, spin 1/2), 2.73 eV for the Zr vacancy (2−, spin 1), 5.50 eV for Zr on Se (4−, spin 1), 5.74 eV for interstitial Zr (4−), 4.32 eV for interstitial Zr (3−, spin 1/2), 4.35 eV for Zr on Se (3−, spin 1/2), 3.60 eV for Zr on Se (2−), 3.87 eV for Se on Zr (2−), 3.87 eV for interstitial Zr (2−), 3.92 eV for interstitial Se (2−), 4.52 eV for the Se vacancy (2−), 2.89 eV for interstitial Se (−, spin 1/2), 2.90 eV for Se on Zr (−, spin 1/2), 3.14 eV for the Zr vacancy (−, spin 1/2), 3.44 eV for Zr on Se (−, spin 1/2), 3.60 eV for interstitial Zr (−, spin 1/2) and 4.17 eV for the Se vacancy (−, spin 1/2). Where a defect costs more at a greater charge, by these energies it never takes that charge with the Fermi level in the gap. Around the Zr vacancy (4−), its 8 nearest Se (at first 2.73 to 2.89 Å away) move by up to 0.4 Å outwards and 0.4 Å inwards.", "The Zr vacancy (4+), the Zr vacancy (3+), the Se vacancy (4+), the Se vacancy (3+), the Se₂ vacancy (4+), the Se₂ vacancy (3+), Se on Zr (4+) and Se on Zr (3+) are left out, since each doesn't hold that charge here, and takes electrons from the valence band or from distant atoms. The Se vacancy (4−), the Se vacancy (3−), the Se₂ vacancy (2−), the Se₂ vacancy (−), interstitial Se (4−), interstitial Se (3−), Zr on Se (5−), Se on Zr (4−) and Se on Zr (3−) are left out, since each doesn't hold that charge here, and gives electrons to the conduction band or to distant atoms. Whether a defect holds a charge was tested only in PBEsol or r²SCAN, so a state that is left out might be held with the Fermi level between r²SCAN's band edge and HSE06's. Both limits lie beyond r²SCAN's own band edges, so such a state could pin the Fermi level sooner. A hole or an electron in a wide orbital that is made of a band's own states is taken to move with that band's edge from r²SCAN to HSE06. The formation energies above include that change, which is 0.83 eV for the Zr vacancy (2+), 0.41 eV for the Zr vacancy (+, spin 1/2), 0.22 eV for the Se₂ vacancy (+, spin 1/2), 0.41 eV for interstitial Se (2+), 0.41 eV for interstitial Se (4+), 0.21 eV for interstitial Se (3+, spin 1/2), 0.41 eV for Se on Zr (2+), 0.21 eV for Se on Zr (+, spin 1/2), 0.21 eV for the Zr vacancy (−, spin 1/2), 0.44 eV for the Se vacancy (2−), 0.44 eV for the Se vacancy (−, spin 1/2), 0.44 eV for interstitial Zr (4−), 0.22 eV for interstitial Se (−, spin 1/2), 0.44 eV for Zr on Se (4−, spin 1), 0.22 eV for Zr on Se (3−, spin 1/2) and 0.44 eV for Se on Zr (2−). Far inside a band, a charge state that wasn't calculated can form first. So may one that the defect doesn't hold at the band's edge. Such a limit can therefore be too hopeful, by up to about 1 eV.", "The remaining notes are on the crystal's structure and ground state.", "At its size, the gap in r²SCAN+rVV10 is typically 20 to 40% too narrow, by our tests, and can be under half the real one."]}, "run_times": {"this_property": ["Our DFT code, r²SCAN single point, 2 runs (8 atoms): 15 s (48 k-points) and 20 s (210 k-points) on 4 vCPUs (Intel Xeon).", "Our DFT code, r²SCAN single point with band energies (8 atoms, 120 k-points, bands at 191 k-points): 21 s on 16 vCPUs (Intel Xeon).", "Our DFT code, r²SCAN single point with band energies, 4 runs (8 atoms, 120 k-points): from 7 s (bands at 4 k-points) to 17 s (bands at 29 k-points) on 4 vCPUs, summing to 49 s.", "Our DFT code, HSE06 single point with band energies (8 atoms, 80 k-points, bands at 4 k-points): 56 s on 16 vCPUs (AMD EPYC).", "Our DFT code, r²SCAN DFPT Γ-point phonons, permittivity and Born charges with their ground state (8 atoms, 120 k-points, 480-point k-mesh for the density and further k-points of its own for the field's response): 7.6 min on 16 vCPUs (Intel Xeon).", "pydefect, finite-size charge corrections, 189 runs: 2 to 4 s each on 4 vCPUs, summing to 8.4 min.", "Its runs, timed or not, include those on the perfect crystal, and any on an element, but not those behind its hull of competing phases."]}}